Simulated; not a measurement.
{"formula": "Pd4Cu3Al", "space_group": "I4/mmm", "property": "electric field gradients and quadrupole couplings", "method": {"name": "r²SCAN", "program": "our DFT code", "known_error": "In our tests on 74 crystals, 83 quadrupole couplings of various elements lay typically 10% from the measured ones, and within 25% four times in five, though small ones can be far off."}, "notes": ["The gradients are for atoms at rest. Vzz is the tensor's principal value of largest size. A coupling is the size of eQVzz/h, for the isotope's tabulated quadrupole moment Q (Stone, IAEA, INDC(NDS)-0833, 2021). A site's number counts its element's sites in the structure's order.", "The gradient at Pd is what is left of large parts that cancel. In our repeats of gradients over 0.3 × 10²¹ V/m² that passed our other checks, our DFT code's and VASP's sizes differed by over a quarter at 3 of 36 sites of Pd and 12 of 55 of Pt."], "caution": "Some of these results are doubtful; see the notes after them.", "values": {"sites": {"Pd": {"Vzz_1e21_V_per_m2": 2.57, "asymmetry": 0.72, "isotope": "105Pd", "quadrupole_coupling_size_MHz": 41.1, "highest_NQR_line_MHz": 11.4}, "Cu1": {"Vzz_1e21_V_per_m2": -1.08, "asymmetry": 0.0, "Vzz_axis": "along c", "isotope": "63Cu", "quadrupole_coupling_size_MHz": 5.77, "highest_NQR_line_MHz": 2.88}, "Cu2": {"Vzz_1e21_V_per_m2": 0.69, "asymmetry": 0.0, "Vzz_axis": "along c", "isotope": "63Cu", "quadrupole_coupling_size_MHz": 3.67, "highest_NQR_line_MHz": 1.84}, "Al": {"Vzz_1e21_V_per_m2": 0.04, "asymmetry": 0.0, "isotope": "27Al", "quadrupole_coupling_size_MHz": 0.159, "highest_NQR_line_MHz": 0.048}}}, "structure": {"cell": {"a": 4.232, "c": 11.912}, "sites": [["Pd", "8g", 0, 0.5, 0.1237], ["Cu", "2a", 0, 0, 0], ["Cu", "4e", 0, 0, 0.2484], ["Al", "2b", 0, 0, 0.5]], "relaxed_in": "r²SCAN", "starting_structure": "a calculated one from the Alexandria database"}, "ground_state": {"method": "r²SCAN", "program": "our DFT code", "energy_above_hull_meV_per_atom": 0, "magnetic_order": "none"}, "notes_on_the_results": {"notes": ["By Löwdin's projections, Cu1's d orbitals hold 9.77 electrons, and dxy + dx²−y² − (dxz + dyz)/2 − dz² is −0.03, with z along the axis of Vzz; Cu2's d orbitals hold 9.79 electrons, and dxy + dx²−y² − (dxz + dyz)/2 − dz² is +0.01, with z along the axis of Vzz. These counts move charge from anions to cations, so they compare only between sites with like neighbours, and to about 0.03 electron. A positive imbalance makes Vzz more positive, but uneven p orbitals, which aren't counted, often outweigh it.", "At Pd and Al, a coarser mesh of k-points may change the gradient by up to a quarter, or by 0.04 × 10²¹ V/m² where it is small."]}, "run_times": {"this_property": ["Our DFT code, r²SCAN single point with electric field gradients (8 atoms, 4,000 k-points): 19 s on 16 vCPUs (AMD EPYC).", "Our DFT code, r²SCAN single point with electric field gradients (8 atoms, 1,728 k-points): 27 s on 4 vCPUs (AMD EPYC).", "Our DFT code, r²SCAN single point (8 atoms, 864 k-points): 26 s on 4 vCPUs (AMD EPYC).", "Together these used 8.6 vCPU-minutes."]}}